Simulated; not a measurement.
{"series": "Exchange of hydroxide, oxide or water for HF, to give M(VI) with 6 × fluoride, at a net charge of 0", "what_changes": "the element M", "about": "These values are gathered from the members' own records, and the series may have further members that aren't given here. A pair of members is compared in the methods that have both. The methods disagree on it if two put it in opposite orders, each by more than any stated margin, and it's otherwise too close to tell if one is within that margin. Signs are counted likewise. A percentage is null where the mean size is within the margin. Agreement between methods doesn't show that they're right.", "quantities": [{"quantity": "log₁₀ K of exchange, with no outer waters", "methods_and_checks": ["Single points in def2-TZVPD and SMD water, with any CCSD(T) in a local approximation (DLPNO) and near its basis limit, on B3LYP-D4's structures and vibrations of the lowest forms that a learned potential proposed, at 25 °C. Each species' form was chosen by ωB97M-V, allowing for outer waters, and so needn't be its lowest without them, or in another method. We found too few measured constants of this sort to check it. As a rough guide, this is the check of our binding constants. Against 553 binding constants that were measured, or follow from measured constants, ωB97M-V's values with no outer waters were 9.3 powers of ten off on average (185% of their mean size), with a mean error of +9.3.", {"for": ["Mo", "W"], "about": "The local approximation can err more for a metal's oxo ions than for other species. On seven such reactions it was within 0.04 eV of canonical CCSD(T) for four, and off by 1.0, 2.2 and 2.3 powers of ten for the rest, the last being for HMnO₄'s pKa with no outer waters, which it puts at −2.0 against the canonical −4.3 (about 50% off)."}], "members": [{"member": "Mo", "note": "[MoOF₄(HF)] + HF ⇌ [MoF₆(H₂O)].", "ωB97M-V": -17.8, "PBE0-D3(BJ)": -17.2, "r²SCAN-D4": -11.2, "LC-ωPBE-D3(BJ)": -18.4, "CCSD(T)": -24.8}, {"member": "Ru", "note": "[RuOF₄(HF)] + HF ⇌ [RuF₆(H₂O)].", "ωB97M-V": -27.2, "PBE0-D3(BJ)": -26.0, "r²SCAN-D4": -18.8, "LC-ωPBE-D3(BJ)": -28.0}, {"member": "W", "note": "[WF₅(OH)] + HF ⇌ [WF₆(H₂O)]. Its record lists a doubt.", "ωB97M-V": -4.1, "PBE0-D3(BJ)": -5.3, "r²SCAN-D4": -2.6, "LC-ωPBE-D3(BJ)": -5.6, "CCSD(T)": -5.1}], "agreement": {"margin": 0.5, "all methods": {"on_each_member's_sign": {"agree": 3, "disagree": 0}, "on_each_pair's_order": {"agree": 3, "disagree": 0}}, "PBE0-D3(BJ) against ωB97M-V": {"on_each_member's_sign": {"agree": 3, "disagree": 0}, "on_each_pair's_order": {"agree": 3, "disagree": 0}, "mean_difference": 0.2, "mean_absolute_difference_as_percent_of_the_mean_size": 6.1, "mean_absolute_difference_in_changes_between_members_as_percent_of_their_mean_size": 10.4}, "r²SCAN-D4 against ωB97M-V": {"on_each_member's_sign": {"agree": 3, "disagree": 0}, "on_each_pair's_order": {"agree": 3, "disagree": 0}, "mean_difference": 5.5, "mean_absolute_difference_as_percent_of_the_mean_size": 33.6, "mean_absolute_difference_in_changes_between_members_as_percent_of_their_mean_size": 29.9}, "LC-ωPBE-D3(BJ) against ωB97M-V": {"on_each_member's_sign": {"agree": 3, "disagree": 0}, "on_each_pair's_order": {"agree": 3, "disagree": 0}, "mean_difference": -0.967, "mean_absolute_difference_as_percent_of_the_mean_size": 5.9, "mean_absolute_difference_in_changes_between_members_as_percent_of_their_mean_size": 3.9}, "CCSD(T) against ωB97M-V": {"on_each_member's_sign": {"agree": 2, "disagree": 0}, "on_each_pair's_order": {"agree": 1, "disagree": 0}, "mean_difference": -4.0, "mean_absolute_difference_as_percent_of_the_mean_size": 36.5, "mean_absolute_difference_in_changes_between_members_as_percent_of_their_mean_size": 43.8}}}, {"quantity": "the product's shortest bond from the centre to that ligand, in Å", "methods_and_checks": ["B3LYP-D4 in C-PCM water, with no outer waters. Each species' form was chosen by ωB97M-V, allowing for outer waters, and so needn't be its lowest without them, or in another method."], "members": [{"member": "Mo", "note": "In [MoF₆(H₂O)].", "B3LYP-D4": 1.857}, {"member": "Ru", "note": "In [RuF₆(H₂O)].", "B3LYP-D4": 1.855}, {"member": "W", "note": "In [WF₆(H₂O)].", "B3LYP-D4": 1.871}]}]}